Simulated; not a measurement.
{"formula": "SiO2", "space_group": "Pna2_1", "property": "refractive index and optical absorption", "method": {"name": "r²SCAN by independent particles, moved to HSE06's gap, without excitons, local fields, phonons or spin–orbit coupling", "program": "dft", "known_error": "In our tests on 54 crystals with direct gaps over 1.2 eV, it missed the refractive index measured below the gap by 3% on average, while Abbe numbers were about a quarter too high, and absorption near the edge was often only half the measured."}, "notes": ["The onsets share the error of HSE06's gap. In our tests on 19 crystals other than halides to which it gave over 6 eV, HSE06 missed the measured gap, mostly an edge of absorption, by 0.65 eV on average, and was usually too narrow.", "The remaining notes are on the crystal's structure and ground state.", "A real form can lie above another if it is made at high pressure or temperature. DFT can also misrank two forms, as r²SCAN puts rutile above anatase, and hcp Co above bcc.", "The gap in r²SCAN is typically 20 to 30% too narrow, by our tests."], "caution": "The crystal's structure or ground state is in some doubt; see the notes after the results.", "values": {"refractive_index_at_long_wavelengths": 1.46, "electronic_permittivity": 2.13, "refractive_index_at_589_nm": 1.47, "refractive_index_at_589_nm_by_polarisation": {"along a": 1.46, "along b": 1.47, "along c": 1.47}, "birefringence_at_long_wavelengths": 0.004, "birefringence_at_589_nm": 0.004, "abbe_number": 91, "onset_of_direct_absorption_at_1_per_μm_eV": 9.16, "onset_above_band_gap_eV": 1.54, "onset_of_direct_absorption_at_10_per_μm_eV": 9.56, "direct_absorption_at_589_nm_per_μm": 0, "efficiency_of_an_ideal_solar_cell_0.5_μm_thick_by_direct_absorption_percent": 0.0}, "measured": ["Measured on SiO2 (amorphous): electronic permittivity 2.13.", "Measured on SiO2 (amorphous): electronic permittivity 2.25.", "Measured on SiO2 (quartz, P3121): refractive index 1.544 (at 589 nm, birefringent).", "Measured on SiO2 (P3121): refractive index 1.544 (powder, at 589 nm, in the basal plane, grain immersion in white light).", "Measured on SiO2 (hexagonal): refractive index 1.5479 (single crystal, at 768 nm, along c, 291 K).", "Measured on SiO2 (amorphous): refractive index 1.46 (glass).", "Measured on SiO2 (quartz, P3121): refractive index 1.553 (single crystal, at 450 nm, in the basal plane).", "Measured on SiO2 (quartz, P3121): refractive index 1.553 (at 589 nm, along c, rose quartz).", "Measured on SiO2 (amorphous): refractive index 1.46 (infrared).", "Measured on SiO2 (cristobalite): refractive index 1.484 (at 589 nm, in the basal plane).", "Measured on SiO2 (α-quartz, P3121): refractive index 1.544 (along c, electronic long-wavelength limit, extrapolated from dispersion).", "Measured on SiO2 (quartz (amethyst), P3121): size of the birefringence 0.009 (single crystal).", "Measured on SiO2 (quartz, P3121): size of the birefringence 0.009 (approximate value)."], "structure": {"cell": {"a": 5.041, "b": 6.971, "c": 5.014}, "sites": [["Si", "4a", 0.0454, 0.1249, 0], ["O", "4a", 0.0159, 0.053, 0.3043], ["O", "4a", 0.1565, 0.6994, 0.4469]], "relaxed_in": "r²SCAN", "starting_structure": "a calculated one from the Alexandria database"}, "ground_state": {"method": "r²SCAN", "program": "dft", "energy_above_hull_meV_per_atom": 6, "magnetic_order": "none"}, "notes_on_the_results": {"notes": ["Every transition is moved up by 1.16 eV, which makes the least direct gap 7.62 eV, as in HSE06. That is also its band gap.", "The transition across r²SCAN's least direct gap, at Γ, is forbidden or nearly so: its Kane energy 2|p|²/m is under 0.01 eV. The first transition at that point whose mean Kane energy is 1 eV or more lies 1.68 eV higher.", "Direct absorption that is under 1 per μm, but can still matter in a thick piece, begins at the least direct gap of 7.62 eV.", "Some polarisation reaches 1 per μm at 9.09 eV, and at 9.25 eV all of them do, a spread of 0.16 eV. By axis, it is first reached at 9.25 eV along a, 9.09 eV along b and 9.13 eV along c.", "Up to 15 eV, the mean ε₂, smoothed by 0.1 eV, has peaks of 2.7 at 12.5 eV and 2.3 at 13.6 eV.", "The remaining notes are on the crystal's structure and ground state.", "The crystal lies 6 meV per atom above another structure of this formula, a measured one (COD 9005017) in space group P3_221."]}, "run_times": {"this_property": ["HSE06 single point with band energies (12 atoms, 36 k-points, bands at 6 k-points): 12 s on 16 vCPUs (AMD EPYC).", "r²SCAN single point with independent-particle optics (12 atoms, 96 k-points, 48-point k-mesh for the optics, 73 bands, k·p interpolation between the k-points): 37 s on 4 vCPUs (AMD EPYC).", "r²SCAN single point with independent-particle optics (12 atoms, 96 k-points, 1 k-point for the optics, 26 empty bands): 14 s on 4 vCPUs (AMD EPYC).", "Together these used 6.6 vCPU-minutes."]}}